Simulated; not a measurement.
{"formula": "YRh2Al9", "space_group": "I4_1/amd", "property": "optical response and colour of a metal", "method": {"name": "r²SCAN", "program": "dft", "known_error": "In our tests on 21 metals, its reflectance near 633 nm missed the measured one by 4 percentage points in the median, but by 19 to 28 in copper, TiN and AuAl₂, and in an earlier test by 38 in VN."}, "notes": ["The spectrum is that of independent particles, without local fields or spin–orbit coupling. The free electrons' damping isn't calculated, but taken as 0.1 eV. The transitions between bands are smeared by 0.1 eV, and their lifetimes, which would smooth peaks and dips, are left out.", "A reflectance is a flat surface's at normal incidence, and the colour is that of its mirror reflection in daylight. They and ε are means over polarisations. The film is free-standing and has that mean ε, and the sunlight is AM1.5G. The sphere is far smaller than the wavelength, and a value for a range is a mean over photon energy.", "The lowest plasmon is taken as the first energy at which ε₁ rises through zero with an ε₂ under 2, or under 5 if that zero is sharp. The strongest peak of energy loss can lie far higher. Over 8 eV ε₁ often grazes zero, so the plasmon can be many eV wide, and another zero could have counted. Its energy hasn't been tested against measurement."], "structure": {"origin_choice": 2, "cell": {"a": 10.69, "c": 6.837}, "sites": [["Y", "4a", 0, 0.75, 0.125], ["Rh", "8d", 0, 0, 0.5], ["Al", "4b", 0, 0.25, 0.375], ["Al", "32i", 0.1218, 0.0503, 0.1842]], "relaxed_in": "r²SCAN", "starting_structure": "a calculated one from the Alexandria database"}, "values": {"unscreened_plasma_energy_of_free_electrons_eV": 2.37, "least_unscreened_plasma_energy_over_polarisations_eV": 2.03, "polarisation_of_plasmon_and_onset": "along c", "lowest_plasmon_eV": 16.74, "interband_onset_eV": null, "reflectance_percent": {"450 nm": 59, "550 nm": 62, "633 nm": 61, "650 nm": 61}, "permittivity_at_633_nm": {"ε1": -1.5, "ε2": 31}, "interband_ε2": {"0.5 eV": 96, "0.75 eV": 71, "1 eV": 44, "1.25 eV": 36, "1.5 eV": 31, "2 eV": 30, "3 eV": 16, "5 eV": 10}, "plasmonic_quality_−ε1/ε2_at_633_nm": 0.05, "colour_CIELAB": {"L*": 82, "a*": -1, "b*": 2, "C*": 2}, "sunlight_absorbed_by_an_opaque_piece_percent": 37, "daylight_through_a_10_nm_film_percent": 16, "width_of_hyperbolic_range_eV": 0.0, "absorption_of_a_small_sphere_in_water_um2_per_um3": {"400 to 700 nm": 12, "700 to 1350 nm": 4.1}, "mean_interband_ε2_from_800_to_2500_nm": 53}, "ground_state": {"method": "r²SCAN", "program": "dft", "energy_above_hull_meV_per_atom": 64, "magnetic_order": "none"}, "notes_on_the_results": {"notes": ["The free electrons' plasma energy is 2.37 eV (2.0 across c and 2.9 along c). The plasmon is given for light polarised along c, where the crystal conducts best. With the transitions between bands, the lowest plasmon lies at 16.74 eV, where that polarisation's ε₁ rises through zero and ε₂, with the free electrons' part, is 0.34.", "For light polarised along c, the ε₂ of the transitions between bands is already over 1 at 0.3 eV, the lowest energy that is looked at, so no onset is given. A clear window, in which it stays under 1 just above the plasmon, is looked for only where the plasmon lies under 5 eV.", "At 633 nm, depending on the polarisation, it reflects 62% across c and 58% along c, a contrast of 4 points.", "The absorption of a small sphere of it in water has no strong, clear peak between 0.5 and 5 eV, but rises to 53 μm² per μm³ by 5 eV. The sphere's plasmon needs ε₁ near −3.5 and a small ε₂.", "From 1.00 eV to 1.93 eV, ε₁ is negative for one polarisation and positive for another, and that is the widest of several such stretches. But to count as hyperbolic it has to be larger in size than ε₂ in both, and no such range is 0.05 eV wide. Within that stretch it comes nearest at 1.48 eV, where ε is 5.0 + 35i across c and −4.5 + 24i along c."]}, "run_times": {"this_property": ["r²SCAN single point with independent-particle optics (24 atoms, 160 k-points, 80-point k-mesh for the optics, 220 bands, k·p interpolation between the k-points): 50 s on 16 vCPUs (Intel Xeon)."]}}